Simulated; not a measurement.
{"formula": "La3BiS6", "space_group": "R-3", "property": "orbital make-up of the electronic states", "method": {"name": "r²SCAN+rVV10, with Löwdin's projections of the states", "program": "our DFT code", "known_error": "In our tests on 61 crystals, our DFT code and VASP agreed within 0.05 eV on a centre and 1 point on a share nine times in ten, but another choice of orbitals often changes a share by 10 to 60% of itself, and typically moves a centre by 0.1 eV, or by 0.3 for an early metal's d and 0.7 for a metal's p."}, "notes": ["Our DFT code projects the states on free atoms' orbitals, made orthogonal by Löwdin's method, and our own script averages over energy, so counts and shares are approximate.", "A shell's centre is the mean energy of the middle 80% of its filled states, over all its element's atoms, and its marks are the means around their 10% and 90% points. Its count includes its share of the bonds, so a formally empty shell has one too.", "Energies are from the valence-band top, and states are counted down to −12 eV, or −17 for La 5d, Bi 6s, Bi 6p and S 3p. A shell may have gaps between its marks, so its centre is a mean and needn't be a level. Weight in a distant band can pull a mark far out, and the centre too.", "The shares of the highest filled and the lowest empty state are means over any states that are degenerate with them. Those within 0.3 eV can differ, since a flatter band nearby can outweigh that state.", "The rest of the states lies in shells that aren't named, such as most elements' outer s, or in no orbital, as between the atoms. Most metals' empty p shells aren't projected on, so their neighbours' counts and shares take in part of that weight.", "The d shell of La is wide enough to take in part of the neighbours' states, so its weight in the filled states can be too high.", "The f shell of La is empty in the free atom, so its count is mixed in from other states, and its weight in the filled states depends much on the projection.", "r²SCAN puts the empty f levels of La too low, so their share of the lowest empty states can be too high.", "These states are calculated without spin–orbit coupling, which would split Bi 6p.", "The remaining notes are on the crystal's structure and ground state.", "Without spin–orbit coupling, the gap in r²SCAN+rVV10 of a compound of Pb, Bi or Po can be far wider than the real one, as it is in PbTe and Bi₂Te₃.", "With spin–orbit coupling a gap in r²SCAN+rVV10 is usually too narrow, so it needn't be nearer the real one than the gap without."], "values": {"filled_shells": {"La 5d": {"electrons_per_atom": 1.7, "centre_eV": null, "lower_mark_eV": null, "upper_mark_eV": -1.1}, "La 4f": {"electrons_per_atom": 0.2, "centre_eV": -1.35, "lower_mark_eV": -4.7, "upper_mark_eV": -0.5}, "Bi 6s": {"electrons_per_atom": 2.0, "centre_eV": -9.58, "lower_mark_eV": -12.8, "upper_mark_eV": -1.7}, "Bi 6p": {"electrons_per_atom": 2.1, "centre_eV": null, "lower_mark_eV": null, "upper_mark_eV": -2.5}, "S 3p": {"electrons_per_atom": 4.8, "centre_eV": -1.81, "lower_mark_eV": -3.5, "upper_mark_eV": -0.8}}, "shares_within_0.3_eV_of_the_valence_band_top_percent": {"S 3p": 73, "Bi 6s": 13, "La 5d": 8, "La 4f": 4, "Bi 6p": 1, "the rest": 2}, "shares_within_0.3_eV_of_the_conduction_band_bottom_percent": {"La 5d": 41, "Bi 6p": 24, "La 4f": 19, "S 3p": 7, "the rest": 10}, "shares_of_the_highest_filled_state_percent": {"S 3p": 76, "Bi 6s": 13, "La 4f": 5, "La 5d": 5, "the rest": 2}, "shares_of_the_lowest_empty_state_percent": {"La 5d": 47, "Bi 6p": 27, "La 4f": 11, "S 3p": 7, "the rest": 8}}, "structure": {"cell": {"a": 11.995, "c": 14.15}, "sites": [["La", "18f", 0.0471, 0.2689, 0.2036], ["Bi", "3a", 0, 0, 0], ["Bi", "3b", 0, 0, 0.5], ["S", "18f", 0.0222, 0.2124, 0.4009], ["S", "18f", 0.031, 0.1912, 0.876]], "relaxed_in": "r²SCAN+rVV10", "starting_structure": "a calculated one from the Alexandria database"}, "ground_state": {"method": "r²SCAN+rVV10", "program": "our DFT code", "energy_above_hull_meV_per_atom": 78, "magnetic_order": "none"}, "notes_on_the_results": {"notes": ["Part of La 5d lies far down, among the s bands, which pull its lower mark down to −11.5 eV, and can pull its centre too, which comes out at −3.16 eV, so neither is given as a value.", "Part of Bi 6p lies far down, among the s bands, which pull its lower mark down to −11.6 eV, and can pull its centre too, which comes out at −4.45 eV, so neither is given as a value."]}, "run_times": {"this_property": ["Our DFT code, r²SCAN+rVV10 single point with density of states (20 atoms, 3×3×3 k-mesh, 7×7×7 k-mesh for the density of states): 28 s on 16 vCPUs (AMD EPYC)."]}}